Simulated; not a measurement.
{"formula": "NiCr2O4", "space_group": "Fd-3m", "property": "the elastic constants, and the bulk, shear and Young's moduli", "method": {"name": "small strains, starting from the crystal as relaxed in vdW-DF2", "program": "VASP 6.6.1", "run_in": "vdW-DF2", "as_run": ["VASP strained the relaxed crystal, in vdW-DF2."], "in_general": "The cell is strained slightly along each independent direction, its atoms are relaxed, and the elastic constants are read from the stresses, in the ground state's own method and magnetic order. The moduli are Hill's means for a dense polycrystal at 0 K. They say how a perfect crystal gives at first, and nothing of when it yields or breaks. Our DFT code, VASP or ABINIT gives the forces and stresses, and our own scripts fit the constants to them. Outside our DFT code they also relax the atoms, and they correct VASP's stress for its cutoff.", "caveats": ["The ground state's runs didn't search the filling of the open d or f shell, so a state of lower energy, perhaps with a gap, may have been missed."]}, "notes": ["VASP strained the relaxed crystal, in vdW-DF2."], "caution": "Some of these results are doubtful; see the notes after them.", "structure": {"origin_choice": 2, "cell": {"a": 8.502}, "sites": [["Ni", "8a", 0.125, 0.125, 0.125], ["Cr", "16d", 0.5, 0.5, 0.5], ["O", "32e", 0.2628, 0.2628, 0.2628]], "relaxed_in": "vdW-DF2", "starting_structure": "a measured one from the Crystallography Open Database"}, "values": {"bulk_modulus_in_GPa": null, "shear_modulus_in_GPa": null, "Young's_modulus_in_GPa": null}, "notes_on_the_results": {"notes": ["Stiffness: no reliable result. A strained cell lies 3.5 meV per atom lower than it would if its stress were linear in the strain, so the stresses give no reliable elastic constants. That can happen where a strain lets an open shell's orbitals or spins settle into another state, or where the crystal is near an instability.", "A linear fit to the stresses all the same gives, in GPa, C₁₁ = 214, C₁₂ = 124, C₄₄ = −7.2 (atoms relaxed under strains of about 2%). By those the crystal would be mechanically unstable. These numbers may be far off, and don't count as results."]}, "run_times": {"this_calculation": ["The learned potential PET-OMat, finite-difference Hessian to precondition DFT's relaxation, 3 runs (14 atoms): 14 to 15 s each on 4 vCPUs (AMD EPYC), summing to 44 s.", "VASP, vdW-DF2 relaxation in a fixed cell for the elastic constants, 3 runs (14 atoms, 10×10×10 k-mesh, spin-polarised): from 8.0 min (2 steps) to 2.5 h (4 steps) on 16 vCPUs (Intel Xeon), summing to 5.1 h.", "VASP, vdW-DF2 single point for the elastic constants (14 atoms, 10×10×10 k-mesh, spin-polarised): 5.3 min on 16 vCPUs (Intel Xeon).", "Together these used 84 vCPU-hours."]}}